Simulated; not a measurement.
{"formula": "Mg2HfO4", "space_group": "C2/m", "property": "relaxed structure and formation energy", "method": {"name": "r²SCAN", "program": "dft", "known_error": "On oxides and halides in our tests, it missed measured formation enthalpies by 0.07 eV per atom and volumes by 1% on average. Its competing phases and elements may have used any of our builds. Put on one zero, their energies agreed within 0.13 meV per atom in nine of ten, but about one magnetic run in fifty ended in another state."}, "notes": ["A learned potential took the relaxation's first steps, and DFT finished it. No distortion of lower symmetry was looked for, except any that an order of spins or orbitals brings, so the crystal may be unstable against one.", "The values with spin–orbit coupling rest on a further run, with no atom moved. All the others leave it out.", "The hull is built from a list of measured and predicted phases of these elements, in the same method. Most of those were relaxed by a learned potential and then loosely by DFT, which in a few left the potential's cell as it was.", "In our tests the cohesive energies of 22 transition metals missed by 0.4 eV per atom on average, and a compound carries its elements' errors in proportion.", "A label such as O1 counts that element's sites, in the structure's order.", "The formation energy is relative to hcp Mg, hcp Hf and O₂ molecules.", "The gap in r²SCAN is typically 20 to 30% too narrow, by our tests."], "values": {"formation_energy_eV_per_atom": -3.239, "energy_above_hull_meV_per_atom": 90, "cohesive_energy_eV_per_atom": 6.26, "band_gap_eV": 4.42, "gap_is_direct": true, "least_direct_gap_eV": 4.42, "density_g_per_cm3": 5.42, "volume_Å3_per_atom": 12.75, "magnetic_order": "none", "formation_energy_with_spin_orbit_eV_per_atom": -3.237, "band_gap_with_spin_orbit_eV": 4.42, "least_direct_gap_with_spin_orbit_eV": 4.42, "dimensions_of_bonding": 3, "is_polar": false, "nearest_neighbours_Å": {"Mg–O": 1.96, "Hf–O": 2.06}, "neighbours": {"Mg": "5 O (4 at 1.96 to 2.02 and 1 at 2.32 Å) [distorted MgO₅ trigonal bipyramid]", "Hf": "6 O (2 at 2.06 and 4 at 2.12 Å) [HfO₆ octahedron, angles 78 to 102°]", "O1": "3 Mg (2 at 1.98 and 1 at 2.02 Å) and 1 Hf at 2.06 Å", "O2": "2 Mg at 1.96 and 2.32 Å and 2 Hf at 2.12 Å"}, "shortest_distances_of_other_pairs_Å": {"Mg–Mg": 2.88, "Mg–Hf": 3.17, "Hf–Hf": 3.3}, "lowest_mixture_of_other_formulas": [{"formula": "MgO", "space_group": "Fm-3m", "share_of_atoms": 0.571, "formation_energy_eV_per_atom": -2.973, "structure_is_from": "the Materials Project"}, {"formula": "HfO2", "space_group": "P2_1/c", "share_of_atoms": 0.429, "formation_energy_eV_per_atom": -3.802, "structure_is_from": "the Materials Project"}], "energy_above_that_mixture_meV_per_atom": 90}, "structure": {"cell": {"a": 10.979, "b": 3.302, "c": 5.133, "beta": 106.39}, "sites": [["Mg", "4i", 0.3538, 0, 0.4777], ["Hf", "2a", 0, 0, 0], ["O", "4i", 0.1628, 0, 0.3217], ["O", "4i", 0.4478, 0, 0.2057]], "relaxed_in": "r²SCAN", "before_relaxation": {"source": "a calculated one from the Alexandria database", "space_group": "C2/m", "cell": {"a": 11.119, "b": 3.32, "c": 5.167, "beta": 106.63}, "sites": [["Mg", "4i", 0.3536, 0, 0.4752], ["Hf", "2a", 0, 0, 0], ["O", "4i", 0.162, 0, 0.3216], ["O", "4i", 0.4472, 0, 0.2028]]}}, "notes_on_the_results": {"notes": ["Through its 5 O, Mg shares edges with 3 Mg and 2 Hf, and corners with 2 Mg (Mg–O–Mg 113°) and 3 Hf. Through its 6 O, Hf shares edges with 4 Mg and 2 Hf, and corners with 6 Mg.", "Another structure of this formula, one built by analogy in space group Pbam, lies 8 meV per atom above the crystal.", "No moments survive from a start with parallel spins.", "The band gap is direct, at Γ."]}, "run_times": {"relaxation_and_ground_state": ["The learned potential PET-MAD, first guess at the structure, which DFT may not use (7 atoms): 12 s on 4 vCPUs (AMD EPYC).", "r²SCAN single point, 3 runs (7 atoms): from 4 s (72 k-points) to 12 s (432 k-points) on 4 vCPUs (AMD EPYC), summing to 24 s.", "r²SCAN relaxation (7 atoms, 120 k-points, 6 steps): 10 s on 4 vCPUs (AMD EPYC).", "r²SCAN single point with band energies, 2 runs (7 atoms, 120 k-points): 6 s (bands at 5 k-points) and 7 s (bands at 196 k-points) on 4 vCPUs (AMD EPYC).", "r²SCAN+SOC single point with band energies (7 atoms, 72 k-points, bands at 11 k-points): 7 s on 4 vCPUs (AMD EPYC).", "Together these used 4.4 vCPU-minutes."]}}